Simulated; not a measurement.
{"formula": "LiHg2Br5", "space_group": "P1", "property": "relaxed structure and formation energy", "method": {"name": "r²SCAN+rVV10", "program": "dft"}, "notes": ["DFT took every step of the relaxation. No distortion of lower symmetry was looked for, except any that an order of spins or orbitals brings, so the crystal may be unstable against one.", "The values with spin–orbit coupling rest on a further run, with no atom moved. All the others leave it out.", "The hull is built from a list of measured and predicted phases of these elements, in the same method. Most of those were relaxed by a learned potential and then loosely by DFT, which in a few left the potential's cell as it was.", "A label such as Hg1 counts that element's sites, in the structure's order.", "The formation energy is relative to bcc Li, solid Hg and solid Br₂.", "The gap of a halide in r²SCAN+rVV10 is typically 25 to 35% too narrow, by our tests."], "caution": "Some of these results are doubtful; see the notes after them.", "structure": {"cell": {"a": 6.852, "b": 5.584, "c": 6.87, "alpha": 71.43, "beta": 82.86, "gamma": 69.11}, "sites": [["Li", "1a", 0, 0, 0], ["Hg", "1a", 0.5542, 0.5383, 1.0062], ["Hg", "1a", 0.9965, 0.5036, 0.4735], ["Br", "1a", 0.2317, 0.7646, 0.3548], ["Br", "1a", 0.352, 0.985, 0.7788], ["Br", "1a", 0.6208, 1.0626, 0.2229], ["Br", "1a", 0.7595, 0.2593, 0.6447], ["Br", "1a", 0.977, 0.5118, 0.0165]], "relaxed_in": "r²SCAN+rVV10", "before_relaxation": {"source": "a calculated one from the Alexandria database", "space_group": "P1", "cell": {"a": 6.922, "b": 7.196, "c": 7.718, "alpha": 64.2, "beta": 76.64, "gamma": 63.29}, "sites": [["Li", "1a", 0, 0, 0], ["Hg", "1a", 0.637, 0.6472, 0.9638], ["Hg", "1a", 0.9522, 0.5083, 0.4318], ["Br", "1a", 0.2477, 0.654, 0.314], ["Br", "1a", 0.322, 0.8998, 0.7511], ["Br", "1a", 0.661, 0.9057, 0.1542], ["Br", "1a", 0.7483, 0.2877, 0.6757], ["Br", "1a", 0.9877, 0.3195, 0.0943]]}}, "values": {"formation_energy_eV_per_atom": -0.788, "energy_above_hull_meV_per_atom": 53, "cohesive_energy_eV_per_atom": 2.1, "band_gap_eV": 2.33, "gap_is_direct": false, "least_direct_gap_eV": 2.36, "density_g_per_cm3": 5.76, "volume_Å3_per_atom": 29.09, "magnetic_order": "none", "formation_energy_with_spin_orbit_eV_per_atom": -0.785, "band_gap_with_spin_orbit_eV": 2.26, "least_direct_gap_with_spin_orbit_eV": 2.28, "dimensions_of_bonding": 3, "is_polar": true, "nearest_neighbours_Å": {"Hg–Br": 2.44, "Li–Br": 2.68}, "neighbours": {"Li": "6 Br at 2.68 to 2.84 Å [LiBr₆ octahedron, angles 84 to 100°]", "Hg1": "5 Br (2 at 2.48 to 2.50, 1 at 2.86 and 2 at 3.26 to 3.29 Å, the nearest two 157° apart) [1 more Br at 3.86 Å]", "Hg2": "5 Br (2 at 2.44 and 3 at 3.14 to 3.36 Å, the nearest two 171° apart) [1 more Br at 3.73 Å]", "Br1 and Br4": "2 Hg (1 at 2.44 and 1 at 3.26 to 3.29 Å) and 1 Li at 2.76 to 2.80 Å", "Br2 and Br3": "2 Hg (1 at 2.48 to 2.50 and 1 at 3.33 to 3.36 Å) and 1 Li at 2.68 to 2.81 Å", "Br5": "2 Li at 2.75 and 2.84 Å and 2 Hg at 2.86 and 3.14 Å"}, "shortest_distances_of_other_pairs_Å": {"Li–Hg": 3.45}, "lowest_mixture_of_other_formulas": [{"formula": "HgBr2", "space_group": "Cmc2_1", "share_of_atoms": 0.75, "formation_energy_eV_per_atom": -0.542, "structure_is_from": "the Materials Project"}, {"formula": "LiBr", "space_group": "Fm-3m", "share_of_atoms": 0.25, "formation_energy_eV_per_atom": -1.736, "structure_is_from": "the Materials Project"}], "energy_above_that_mixture_meV_per_atom": 53}, "notes_on_the_results": {"notes": ["The crystal's relaxation moved far from the starting structure.", "Through its 6 Br, Li shares faces with 2 Hg, edges with 2 Hg, and corners with 2 Li (Li–Br–Li 173°) and 2 Hg. Through its 5 Br, each Hg shares a face with 1 Li, an edge with 1 Li, and corners with 1 Li and 5 Hg (Hg–Br–Hg 100 to 165°).", "Another structure of this formula, one built by analogy with a form of CsHg₂Br₅, in space group P2_1/m, lies 25 meV per atom above the crystal.", "No moments survive from a start with parallel spins.", "The band gap is indirect, from a point near k = (0, 0.24, −0.13) to Γ. The least direct gap lies at Γ. Here k is in the reciprocal axes of the conventional cell."], "on_the_method": {"known_error": "On compounds with a large volume per atom in our tests, it missed measured formation enthalpies by 0.06 eV per atom and volumes by 1.7% on average. Its competing phases and elements may have used any of our builds. Put on one zero, their energies agreed within 0.13 meV per atom in nine of ten, but about one magnetic run in fifty ended in another state."}}, "run_times": {"relaxation_and_ground_state": ["The learned potential PET-MAD, first guess at the structure, which DFT may not use (8 atoms): 20 s on 4 vCPUs (AMD EPYC).", "r²SCAN+rVV10 single point, 3 runs (8 atoms): from 17 s (36 k-points) to 28 s (36 k-points, spin-polarised) on 4 vCPUs (Intel Xeon), summing to 71 s.", "r²SCAN+rVV10 single point, 2 runs (8 atoms, 168 k-points): 16 to 17 s each on 16 vCPUs (Intel Xeon).", "r²SCAN+rVV10 relaxation, 5 runs (8 atoms): from 10 s (36 k-points, 2 steps) to 22 s (3×3×3 k-mesh, 17 steps) on 16 vCPUs (Intel Xeon), summing to 75 s.", "r²SCAN+rVV10 single point with band energies, 2 runs (8 atoms, 48 k-points): 10 s (bands at 189 k-points) and 10 s (bands at 52 k-points) on 16 vCPUs (Intel Xeon).", "r²SCAN+rVV10 single point with band energies (8 atoms, 48 k-points, bands at 15 k-points): 16 s on 4 vCPUs (Intel Xeon).", "r²SCAN+rVV10+SOC single point with band energies (8 atoms, 36 k-points, bands at 13 k-points): 11 s on 16 vCPUs (Intel Xeon).", "Together these used 44 vCPU-minutes."]}}